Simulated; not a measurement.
{"step": "RuOF* → RuF* + O*", "covered_by": "O*, 4 in the cell, or 3.9 a nm²", "face": "Ru(0001)", "about": "Part of a network of reactions for the thermal atomic layer deposition of Ru on itself. The slab was cut from the crystal at rev-vdW-DF2's lattice (a = 2.711, c = 4.276 Å), and is 6.4 Å thick, with its lowest 50% of atoms held. In rev-vdW-DF2's tests of this slab with Cl, CO and an adatom, a finer k-mesh than the energies' moved an energy of adsorption by up to 0.01 eV (0.5%), a wider cell (where the site was the same) by 0.01 eV (0.6%), and more held layers by 0.07 eV (3.3%), where the percentages are of those energies' mean size.", "method": "Plane-wave PAW DFT in our DFT code. rev-vdW-DF2 made the structures and vibrations, from starts that learned potentials proposed, and r²SCAN+rVV10, optB88-vdW and RPBE are single points on those structures. optB88-vdW is close kin to rev-vdW-DF2, so their agreement shows little. RPBE has no dispersion, so it binds large fragments too weakly, to the slab and to each other. A star marks what is adsorbed. Energies are electronic, with no zero-point energy unless they say so. PET-MAD ran with D3 dispersion. The slab is Ru64, with its lowest 32 atoms held, in a cell of 1.02 nm² by 22.5 Å, with a dipole correction. Its k-mesh is 2×2 shifted for structures and 3×3 shifted for energies, which are extrapolated from a Gaussian smearing of 0.2 eV. Each energy had a search for lower electronic states. rev-vdW-DF2's also tested for a magnet, and the other methods have spin only where it found one. In a bond or a structure the slab's atoms are marked (s) and the layer's (l), and z is from the slab's highest atom under the layer alone. Atoms count as bonded within 1.22 times the sum of their covalent radii plus 0.1 Å, and hollows of different stacking aren't told apart. Wavenumbers are with the slab held still, so by the reduced mass the stretch of a bond to one of its atoms is too low, by up to about half where that atom is much the lighter. The layer is held still too, so the stretch of a heavy atom's bond to one of its light atoms can be several times too low. The layer's copies are spectators, and whatever the equation names is added to them. Every structure has that same count, which stay whole on the slab but are arranged anew, and its energy is taken against the layer alone, as its own search arranged it, which needn't be the lowest way. What is added can squeeze the spectators into the rest of a small cell, which can cost more than on a wide face at this coverage. Only a metal atom that is added, bare or in a complex, may bond to spectators, and not if one of its ligands is their like. Any other bond to one counts as another species, and so as another step. Whether such a layer would form, or last at a process's temperature, isn't tested here. Each reactant and product is at its lowest found, in a cell of its own with the whole layer.", "the_layer_alone_in_rev-vdW-DF2": {"copies_by_their_bonds": {"O to 3 Ru": 4}}, "search": "The learned potential PET-MAD began 18 scans and 40 guesses with the bonds half made, tried tops in 64 further arrangements of the spectators, and refined the lowest. DFT tried 2 of its lowest paths, and a lower one may exist. Moves between sites, of the spectators too, are taken to be faster than the step.", "known_errors": ["Against 15 barriers of small molecules on Ru, Rh, Ir and NiAl, derived from measurements (three are those of functionals that match molecular beams, one of them RPBE), the mean absolute error was 0.41 eV (46% of the mean size) in rev-vdW-DF2, 0.50 (55%) in r²SCAN+rVV10, 0.35 (39%) in optB88-vdW and 0.16 (18%) in RPBE. On average rev-vdW-DF2 put the 7 from the gas 0.56 eV (77%) too low, the 5 splittings on the surface 0.29 eV (31%) too low and the 3 recombinations 0.28 eV (22%) too high. In rev-vdW-DF2, 29 differences between them of over 0.2 eV (0.87 on average) were 58% off, and 86% had the right sign. So rev-vdW-DF2 missed our pass mark (0.2 eV and 25%, with differences under 50% off and 85% right in sign). RPBE met it. Trends between faces are barely tested. No measured case had a halogen, a precursor or a large ligand, or was on Mo or a silicide.", "In all 26 whole reactions that were checked against tabulated enthalpies (of metal halides, carbonyls and RuO₄), all four methods put the way from the gaseous precursor to the film too far uphill, by a mean 1.6 to 1.9 eV a molecule (47% to 57% of the mean size). Their spread doesn't show this error, and how it's shared among the steps is unknown.", "That check is of clean faces. Among spectators only two values were checked, water's binding among O on Ru and CO's barrier to burning among O on Rh (with 0.44 of a layer, against the measured 0.5), and the mean absolute error was 0.18 eV (20% of the mean size) in rev-vdW-DF2, 0.33 (37%) in r²SCAN+rVV10, 0.18 (21%) in optB88-vdW and 0.27 (30%) in RPBE. These are too few for a pass.", "A lower arrangement may exist. A fragment that is no step's reactant has seldom had such a start.", "Of 161 random states and tops on covered faces, a search twice as long from another seed found one lower by over 0.1 eV for 29 (18%), by 1.12 eV at most, and only a higher one for 25. It found one for 1 of the 2 that had none.", "In 14 random cases with no spin in the narrower cells, VASP's r²SCAN+rVV10 gave the saddles' heights over their two ends within 0.008 eV of this program's on average (1.0% of their mean size), and 0.04 eV at worst."], "outcome": "The top is a saddle that was converged on DFT's forces, with a negative curvature along its mode. DFT relaxations from its two sides gave the structures before and after it. Those could stop at 0.05 eV/Å, so either may be a shelf and no true minimum.", "top_above_the_reactants_eV": {"covered": {"rev-vdW-DF2": 0.33, "r²SCAN+rVV10": 0.36, "optB88-vdW": 0.34, "RPBE": 0.32, "range": "0.04 eV, 12% of their mean size (0.03 eV without RPBE)"}, "clean": {"rev-vdW-DF2": 0.25, "r²SCAN+rVV10": 0.28, "optB88-vdW": 0.26, "RPBE": 0.32}}, "top_above_the_products_eV": {"covered": {"rev-vdW-DF2": 0.55, "r²SCAN+rVV10": 0.62, "optB88-vdW": 0.53, "RPBE": 0.54, "range": "0.09 eV, 16% of their mean size (0.09 eV without RPBE)"}, "clean": {"rev-vdW-DF2": 1.05, "r²SCAN+rVV10": 1.17, "optB88-vdW": 1.04, "RPBE": 1.01}}, "reaction_energy_eV": {"covered": {"rev-vdW-DF2": -0.23, "r²SCAN+rVV10": -0.26, "optB88-vdW": -0.19, "RPBE": -0.23, "range": "0.07 eV, 31% of their mean size (0.07 eV without RPBE)", "signs": "agree"}, "clean": {"rev-vdW-DF2": -0.8, "r²SCAN+rVV10": -0.9, "optB88-vdW": -0.78, "RPBE": -0.69}}, "rise_of_the_top_from_the_clean_face_eV": {"rev-vdW-DF2": 0.73, "r²SCAN+rVV10": 0.86, "optB88-vdW": 0.76, "RPBE": 0.76, "range": "0.13 eV, 17% of their mean size (0.13 eV without RPBE)", "signs": "agree"}, "rates": {"about": "By transition-state theory, at kT/h over the highest in free energy of the top and the two sides, with no tunnelling, diffusion or count of equivalent paths. Where two fragments meet, a constant is per site, and is to be multiplied by both coverages. The adsorbate's atoms vibrate harmonically on a rigid slab, with imaginary modes and those under 50 cm⁻¹ raised to that, which understates the entropy of what is loosely bound. They leave out the layer's own vibrations and the entropy of its arrangements.", "°C": [200, 300, 400], "forward": {"rev-vdW-DF2_zero_point_change_to_the_top_eV": -0.02, "rev-vdW-DF2_prefactor_over_the_top_at_300_°C_per_s": "6.8e+12", "log10_rate_constant_per_s": {"rev-vdW-DF2": [9.6, 10.2, 10.6], "r²SCAN+rVV10": [9.2, 9.9, 10.3], "optB88-vdW": [9.4, 10.1, 10.5], "RPBE": [9.7, 10.3, 10.7], "range": [0.5, 0.4, 0.4], "range_without_RPBE": [0.4, 0.3, 0.3]}}, "backward": {"rev-vdW-DF2_zero_point_change_to_the_top_eV": -0.03, "rev-vdW-DF2_prefactor_over_the_top_at_300_°C_per_s": "7.0e+12", "log10_rate_constant_per_s": {"rev-vdW-DF2": [7.2, 8.2, 8.9], "r²SCAN+rVV10": [6.5, 7.7, 8.5], "optB88-vdW": [7.4, 8.4, 9.1], "RPBE": [7.3, 8.3, 9.0], "range": [0.9, 0.7, 0.6], "range_without_RPBE": [0.9, 0.7, 0.6]}}}, "in_rev-vdW-DF2": {"apart": {"RuOF*": "Ru to 3 Ru; O to 2 Ru", "RuF*": "Ru to 3 Ru", "O*": "O to 3 Ru"}, "along_the_path": {"before": {"eV_against_the_top_on_the_structures_mesh": -0.35, "parting_Ru1–O3_Å": 1.94, "bonded": "Ru to 3 Ru; O to 2 Ru"}, "top": {"eV_against_the_top_on_the_structures_mesh": 0.0, "parting_Ru1–O3_Å": 2.33, "bonded": "Ru to 3 Ru; O to 2 Ru"}, "after": {"eV_against_the_top_on_the_structures_mesh": -0.3, "parting_Ru1–O3_Å": 3.01, "bonded": "Ru to 3 Ru; O to 3 Ru"}}, "at_the_top": {"bonds_to_the_slab_Å": {"Ru1–Ru(s)": [2.35, 2.43, 2.5], "O3–Ru(s)": [2.0, 2.01]}, "own_bonds_Å": {"Ru1–F2": 1.87, "Ru1–O3": 2.33}, "bader_charge_e": -0.78, "bader_charges_e": {"Ru1": 0.61, "F2": -0.56, "O3": -0.83}, "work_function_eV": {"the_layer_alone": 5.46, "with_it": 6.23}, "wavenumbers_cm-1": "225i 67 68 140 149 193 321 500 613", "to_the_nearest_spectators_Å": ["O3–O(l) 3.22", "O3–O(l) 4.52", "Ru1–O(l) 4.79"], "structure_Å": "Ru1 0.00 0.00 1.76; F2 0.27 0.19 3.60; O3 -2.31 0.08 1.42; Ru(s) -1.44 -1.00 -0.02; Ru(s) 1.38 -0.99 0.02; Ru(s) -0.03 1.52 -0.03; Ru(s) -2.72 1.42 -0.02; O(l) -5.50 -0.15 1.15; O(l) -2.66 4.58 1.17; O(l) -0.03 -4.76 1.23"}}, "run_times": ["a search for a fragment's layers with the learned potential PET-MAD (82 atoms): 707 s on 16 vCPUs (AMD EPYC).", "anneals by molecular dynamics, and relaxations with a learned potential, and not DFT (68 atoms): 100 s on one shared H100.", "relaxations with a learned potential, and not DFT (68 atoms): 1 s on one shared H100.", "rev-vdW-DF2 relaxation of a slab in our DFT code, 4 runs (68 atoms): 27 to 46 s each on 16 vCPUs (AMD EPYC).", "rev-vdW-DF2 single point on a slab in our DFT code, with a search for lower electronic states, 3 runs (68 to 71 atoms): 15 to 281 s each on 16 vCPUs (AMD EPYC).", "a search for a fragment's poses with the learned potential PET-MAD (67 atoms): 447 s on 16 vCPUs (AMD EPYC).", "a search for a step's saddles with the learned potential PET-MAD, 2 runs (67 to 71 atoms): 357 to 845 s each on 16 vCPUs (AMD EPYC).", "a search for a fragment's poses among spectators with the learned potential PET-MAD (71 atoms): 184 s on 16 vCPUs (Intel Xeon).", "rev-vdW-DF2 search for a saddle and its ends in our DFT code, with the learned potential PET-MAD choosing the steps (71 atoms): 1,290 s on 16 vCPUs (Intel Xeon).", "r²SCAN+rVV10 single point on a slab in our DFT code, with a search for lower electronic states, 2 runs (68 to 71 atoms): 116 to 138 s each on 16 vCPUs (AMD EPYC).", "optB88-vdW single point on a slab in our DFT code, with a search for lower electronic states, 2 runs (68 to 71 atoms): 42 to 43 s each on 16 vCPUs (AMD EPYC).", "RPBE single point on a slab in our DFT code, with a search for lower electronic states, 2 runs (68 to 71 atoms): 25 to 30 s each on 16 vCPUs (AMD EPYC).", "rev-vdW-DF2 force constants of an adsorbate by finite differences in our DFT code (71 atoms): 646 s on 16 vCPUs (Intel Xeon)."]}